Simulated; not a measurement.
{"material": "amorphous SiO₂/largely crystalline HfO₂ with an oxide layer of 75% Y and 25% Ga", "family": "dipole layers between amorphous silica and largely crystalline hafnia", "design": {"dopant": "Ga", "codopant": "Y", "share": 75}, "added_cations_1e14_per_cm2": {"Ga": 1.81, "Y": 5.44}, "method": "Learned potentials made this structure. NEP89 quenched the two films, and PET-MAD relaxed them, and then, with every mass set to 25 u, melted the middle of the stack at 5000 K, held it at 3200 K for 4.5 ps, cooled it to 1400 K in 9 ps and then to 100 K, and relaxed it. r²SCAN at 500 eV (PAW, Γ point, dipole correction) then relaxed it for up to 12 steps, towards 0.12 eV/Å. Atoms tagged 0 stayed where the potentials put them, and those tagged 2 moved as one body. The undoped stacks' and crystalline oxides' values were calculated beforehand in the DFT code, with the same PAW files. A threshold shift is the vacuum step of a blank, which is the same stack with a layer of HfO₂, less this stack's.", "check_against_measurements": "This method missed its check: for six elements, differences between mean shifts were 0.32 V off, where 0.25 was allowed and predicting no change gives 0.44. That supports a large change's direction, and not its size. The other quantities are unchecked. No measured shift was compared for Ga. Measured with Y alone, in other stacks: −0.14 V for 0.1 nm of its oxide, and −0.22 V for 0.7 nm (Zheng et al., IEEE Transactions on Electron Devices, 2022).", "limits": "There is no silicon channel, gate metal or fixed charge, and the layer was put at the interface by hand. The potentials have no explicit long-range electrostatics. PET-MAD's energies favour large dipoles more than r²SCAN's do, so it probably exaggerates differences between layers. The slab's free faces can set its gap. The melt's height is fixed by an assumed volume for each oxide, which the added thickness mostly repeats.", "note": "This is one small glass. Its step scatters from glass to glass by 0.6 to 1.2 V, depending on the layer, so only the mean of many is a prediction. A state's shares are as the DFT code divides it among the atoms, and another division would give other shares.", "zero_of_the_shifts": "The blank only adds HfO₂ to HfO₂, which should shift nothing, yet its vacuum step lies 0.26 ± 0.05 V from that of the stack with no layer, for an unknown cause. So the zero of these shifts is unsure by about that much, and those from the blank were mostly more negative than the measured ones. This layer's mean shift is negative from the blank and positive from the stack with no layer, so the calculation doesn't show which way it moves a threshold.", "threshold_shift_of_all_cells_V": {"mean": -0.229, "standard_error": 0.067, "cells": 128, "mean_from_the_stack_with_no_layer": 0.036}, "r2SCAN": {"vacuum_step_hafnia_less_silica_eV": -1.714, "slab_gap_eV": 4.195, "highest_filled_state_shares": {"O": 0.94, "Si": 0.03, "Hf": 0.01, "Y": 0.02, "Ga": 0.0}, "lowest_empty_state_shares": {"O": 0.39, "Si": 0.0, "Hf": 0.56, "Y": 0.05, "Ga": 0.0}, "threshold_shift_V": 0.221, "largest_force_left_eV_per_angstrom": 0.077, "dopants": {"Ga": {"effective_coordination_number": 3.88, "oxygen_bond_angstrom": 1.86, "share_of_its_oxygens_on_Si": 0.29, "share_of_its_oxygens_on_Hf": 0.57}, "Y": {"effective_coordination_number": 4.9, "oxygen_bond_angstrom": 2.24, "share_of_its_oxygens_on_Si": 0.48, "share_of_its_oxygens_on_Hf": 0.52}}, "Si_O_Si_bridges": 42, "oxygens_on_one_Si": 12, "O_O_bonds": 0}, "HSE06_on_that_structure": {"vacuum_step_hafnia_less_silica_eV": -1.866, "slab_gap_eV": 5.269}, "structure_from_the_learned_potentials": {"cell_angstrom": [10.5, 10.5, 29.0], "elements": "O Si Si O O Si Si O O Si O O Si O O O O O Si O O O O O O O O O Si O O Si O O O Si Si O O O Si O O O Si O O Si O O Si Si Si O Si O O O O Si O O Si Si Si O Si Si O O O O Hf Hf O Hf Hf O O O Hf Hf O O O O O O O O O O Hf O O O Hf Hf Hf O O O O O O Hf O Hf O O O O O O O O O Hf Hf Hf O O O Hf O O O Hf O O Hf Hf Hf O O Hf O O Hf O O Hf O Hf O Y O O O O Ga Ga O O O O Y Y O Y Y Y O O", "tags": "10001011111010010011000010101010111011110000100001011100011010100010011012111211221212221212222112122111222112121122222121111112121121222211112211111111111111111111", "positions_angstrom": [[10.488, 0.214, 9.856], [2.773, 7.508, 6.054], [5.548, 6.995, 6.858], [3.584, 1.217, 7.799], [3.356, 2.797, 10.059], [3.217, 6.475, 8.564], [9.855, 4.988, 10.606], [3.842, 2.621, 12.757], [2.572, 0.35, 9.997], [5.731, 8.426, 12.652], [7.493, 2.581, 9.262], [2.497, 7.604, 7.653], [3.696, 2.753, 14.415], [8.548, 8.969, 5.896], [0.393, 4.509, 6.632], [9.942, 8.425, 12.519], [6.854, 7.806, 7.37], [10.115, 5.268, 8.995], [3.692, 1.328, 9.414], [5.199, 7.351, 11.632], [9.142, 8.653, 8.466], [6.147, 5.694, 6.096], [2.276, 0.732, 5.666], [8.913, 0.657, 7.433], [0.914, 4.982, 11.112], [10.33, 0.14, 5.288], [9.955, 2.128, 19.353], [8.212, 4.478, 7.34], [1.231, 0.57, 10.889], [4.796, 1.503, 5.516], [9.24, 3.473, 11.004], [2.027, 4.667, 6.586], [2.892, 6.647, 10.086], [1.108, 1.867, 11.787], [5.137, 0.913, 10.07], [0.05, 9.358, 8.886], [6.432, 3.85, 9.384], [5.045, 9.214, 13.868], [6.355, 9.815, 11.876], [1.737, 7.191, 12.24], [6.69, 4.342, 6.797], [7.545, 0.778, 5.172], [4.416, 7.71, 5.901], [2.776, 3.269, 6.176], [6.517, 0.524, 10.823], [5.593, 3.934, 7.939], [2.401, 5.958, 5.618], [9.656, 5.201, 7.448], [9.346, 6.672, 6.837], [7.056, 1.742, 11.819], [8.824, 0.057, 5.901], [3.964, 3.506, 11.382], [0.803, 8.394, 11.664], [0.667, 8.316, 10.027], [1.202, 10.078, 5.994], [2.55, 5.073, 8.074], [4.798, 6.534, 8.218], [9.009, 6.067, 11.433], [5.516, 3.811, 10.832], [6.364, 1.635, 5.929], [7.172, 5.219, 9.644], [6.475, 1.238, 7.512], [8.355, 2.776, 12.181], [3.366, 1.736, 6.283], [7.773, 1.135, 8.495], [0.888, 9.844, 7.584], [2.196, 5.918, 11.336], [8.456, 7.984, 7.162], [6.737, 3.186, 5.684], [3.351, 4.914, 11.88], [7.603, 0.092, 9.71], [1.851, 8.677, 5.4], [4.655, 3.293, 19.537], [4.696, 2.121, 23.402], [6.285, 1.945, 19.858], [8.095, 8.578, 19.712], [1.186, 9.157, 19.425], [2.945, 0.972, 23.826], [9.13, 1.901, 13.259], [9.43, 8.426, 15.956], [2.943, 10.038, 22.299], [6.448, 10.037, 22.297], [6.626, 0.558, 16.158], [4.695, 3.374, 21.82], [4.558, 9.887, 18.079], [6.448, 8.664, 23.767], [9.946, 8.663, 23.778], [8.206, 8.626, 21.815], [2.942, 9.927, 20.279], [2.943, 6.225, 23.827], [9.818, 9.649, 20.168], [4.696, 0.649, 22.011], [9.943, 4.783, 22.303], [8.195, 5.902, 22.007], [6.446, 0.972, 23.825], [6.42, 9.837, 20.145], [8.52, 10.274, 16.252], [4.695, 7.371, 23.399], [6.808, 5.769, 18.573], [1.187, 8.625, 21.815], [8.198, 3.376, 21.818], [10.496, 4.634, 20.056], [6.061, 7.401, 19.428], [0.617, 5.507, 16.922], [1.194, 0.653, 22.01], [2.942, 4.785, 22.305], [4.694, 5.899, 22.012], [1.224, 2.95, 19.802], [6.519, 4.48, 20.231], [6.447, 3.413, 23.773], [5.22, 4.56, 18.003], [8.197, 0.652, 22.007], [5.252, 2.489, 14.807], [7.775, 9.477, 17.967], [1.194, 3.374, 21.823], [2.941, 8.665, 23.767], [6.445, 6.224, 23.826], [8.197, 2.119, 23.4], [6.445, 4.786, 22.302], [8.824, 7.923, 13.974], [4.696, 8.624, 21.815], [2.807, 7.595, 19.282], [2.992, 2.062, 19.409], [6.247, 0.475, 18.331], [4.97, 2.04, 17.758], [7.978, 1.66, 17.893], [8.576, 6.802, 18.977], [8.197, 7.371, 23.398], [0.322, 3.55, 14.713], [9.941, 3.411, 23.777], [8.048, 2.886, 19.798], [9.657, 2.653, 17.199], [1.192, 7.372, 23.399], [2.881, 4.515, 20.07], [9.942, 6.22, 23.827], [9.946, 10.033, 22.3], [9.945, 0.968, 23.828], [1.193, 5.9, 22.011], [4.442, 8.644, 19.673], [8.248, 4.122, 18.291], [8.092, 9.839, 14.347], [9.419, 6.713, 16.981], [2.945, 3.414, 23.778], [1.194, 2.118, 23.405], [7.775, 4.079, 13.058], [0.627, 1.476, 13.833], [9.346, 6.118, 14.8], [3.16, 4.13, 15.134], [7.051, 7.544, 13.229], [1.253, 3.052, 17.529], [9.111, 4.341, 14.398], [1.522, 4.213, 15.946], [1.346, 10.4, 17.992], [8.396, 3.414, 15.803], [1.379, 9.882, 12.048], [2.704, 1.583, 15.009], [2.966, 1.041, 17.374], [6.85, 5.829, 11.642], [10.017, 1.071, 16.027], [1.43, 5.961, 19.013], [6.216, 0.502, 14.015], [6.35, 3.245, 16.516], [7.472, 6.149, 16.742], [0.286, 7.695, 18.37]]}, "structure_after_r2SCAN": {"cell_angstrom": [10.5, 10.5, 29.0], "elements": "O Si Si O O Si Si O O Si O O Si O O O O O Si O O O O O O O O O Si O O Si O O O Si Si O O O Si O O O Si O O Si O O Si Si Si O Si O O O O Si O O Si Si Si O Si Si O O O O Hf Hf O Hf Hf O O O Hf Hf O O O O O O O O O O Hf O O O Hf Hf Hf O O O O O O Hf O Hf O O O O O O O O O Hf Hf Hf O O O Hf O O O Hf O O Hf Hf Hf O O Hf O O Hf O O Hf O Hf O Y O O O O Ga Ga O O O O Y Y O Y Y Y O O", "tags": "10001011111010010011000010101010111011110000100001011100011010100010011012111211221212221212222112122111222112121122222121111112121121222211112211111111111111111111", "positions_angstrom": [[10.5, 0.198, 9.864], [2.773, 7.508, 6.054], [5.548, 6.995, 6.858], [3.584, 1.217, 7.799], [3.382, 2.759, 10.008], [3.217, 6.475, 8.564], [9.881, 4.952, 10.604], [3.968, 2.508, 12.662], [2.613, 0.278, 9.936], [5.812, 8.313, 12.674], [7.521, 2.575, 9.252], [2.497, 7.604, 7.653], [3.931, 2.588, 14.309], [8.548, 8.969, 5.896], [0.393, 4.509, 6.632], [9.993, 8.412, 12.351], [6.854, 7.806, 7.37], [10.115, 5.268, 8.995], [3.728, 1.285, 9.399], [5.207, 7.203, 11.734], [9.142, 8.653, 8.466], [6.147, 5.694, 6.096], [2.276, 0.732, 5.666], [8.913, 0.657, 7.433], [0.938, 4.967, 11.104], [10.33, 0.14, 5.288], [10.353, 1.968, 19.282], [8.212, 4.478, 7.34], [1.292, 0.541, 10.832], [4.796, 1.503, 5.516], [9.292, 3.417, 10.957], [2.027, 4.667, 6.586], [2.942, 6.611, 10.099], [1.232, 1.854, 11.696], [5.16, 0.861, 10.079], [0.05, 9.358, 8.886], [6.455, 3.839, 9.367], [5.22, 9.145, 13.907], [6.391, 9.682, 11.808], [1.795, 7.17, 12.226], [6.69, 4.342, 6.797], [7.545, 0.778, 5.172], [4.416, 7.71, 5.901], [2.776, 3.269, 6.176], [6.54, 0.43, 10.802], [5.593, 3.934, 7.939], [2.401, 5.958, 5.618], [9.656, 5.201, 7.448], [9.346, 6.672, 6.837], [7.146, 1.625, 11.798], [8.824, 0.057, 5.901], [3.998, 3.445, 11.334], [0.896, 8.376, 11.596], [0.752, 8.308, 9.964], [1.202, 10.078, 5.994], [2.55, 5.073, 8.074], [4.798, 6.534, 8.218], [9.033, 5.988, 11.494], [5.547, 3.751, 10.804], [6.364, 1.635, 5.929], [7.188, 5.206, 9.661], [6.475, 1.238, 7.512], [8.462, 2.658, 12.142], [3.366, 1.736, 6.283], [7.773, 1.135, 8.495], [0.888, 9.844, 7.584], [2.238, 5.875, 11.336], [8.456, 7.984, 7.162], [6.737, 3.186, 5.684], [3.362, 4.828, 11.87], [7.616, 0.052, 9.668], [1.851, 8.677, 5.4], [5.038, 3.117, 19.363], [5.118, 1.918, 23.231], [6.632, 1.74, 19.713], [8.486, 8.396, 19.533], [1.597, 8.942, 19.262], [3.367, 0.77, 23.655], [9.295, 1.76, 13.156], [9.754, 8.256, 15.742], [3.365, 9.836, 22.128], [6.871, 9.834, 22.126], [7.015, 0.513, 16.038], [5.118, 3.171, 21.65], [4.958, 9.693, 17.906], [6.87, 8.461, 23.596], [10.368, 8.46, 23.608], [8.629, 8.423, 21.645], [3.366, 9.722, 20.106], [3.366, 6.022, 23.657], [10.23, 9.43, 19.993], [5.118, 0.447, 21.84], [10.366, 4.58, 22.132], [8.618, 5.699, 21.837], [6.869, 0.769, 23.654], [6.83, 9.652, 19.98], [8.868, 10.101, 16.095], [5.118, 7.169, 23.228], [7.253, 5.568, 18.429], [1.61, 8.423, 21.645], [8.62, 3.173, 21.648], [10.956, 4.497, 19.873], [6.493, 7.204, 19.282], [0.972, 5.363, 16.698], [1.617, 0.45, 21.839], [3.364, 4.582, 22.135], [5.116, 5.696, 21.842], [1.621, 2.791, 19.631], [6.933, 4.27, 20.068], [6.869, 3.211, 23.602], [5.627, 4.401, 17.846], [8.62, 0.45, 21.836], [5.492, 2.308, 14.654], [8.118, 9.265, 17.777], [1.617, 3.172, 21.652], [3.364, 8.462, 23.596], [6.868, 6.021, 23.655], [8.62, 1.917, 23.23], [6.868, 4.583, 22.132], [9.002, 7.726, 13.816], [5.119, 8.421, 21.645], [3.233, 7.391, 19.107], [3.382, 1.883, 19.226], [6.624, 0.311, 18.174], [5.348, 1.886, 17.592], [8.435, 1.391, 17.842], [9.001, 6.634, 18.787], [8.619, 7.169, 23.228], [0.618, 3.411, 14.524], [10.364, 3.209, 23.606], [8.408, 2.655, 19.661], [10.008, 2.464, 17.105], [1.614, 7.17, 23.229], [3.316, 4.337, 19.901], [10.365, 6.017, 23.657], [10.368, 9.831, 22.13], [10.368, 0.766, 23.657], [1.615, 5.697, 21.841], [4.858, 8.442, 19.503], [8.666, 3.901, 18.171], [8.324, 9.654, 14.236], [9.808, 6.564, 16.786], [3.368, 3.212, 23.607], [1.617, 1.916, 23.234], [7.902, 3.926, 13.073], [0.839, 1.323, 13.727], [9.653, 5.953, 14.616], [3.477, 3.985, 15.024], [7.16, 7.442, 13.193], [1.582, 2.921, 17.385], [9.385, 4.177, 14.289], [1.82, 4.034, 15.763], [1.719, 10.237, 17.874], [8.745, 3.217, 15.71], [1.466, 9.863, 12.01], [2.934, 1.439, 14.911], [3.36, 0.819, 17.226], [6.87, 5.7, 11.686], [10.356, 0.899, 15.87], [1.877, 5.757, 18.758], [6.503, 0.364, 13.93], [6.652, 3.118, 16.302], [7.862, 5.915, 16.58], [0.724, 7.506, 18.155]]}, "run_times": ["melt and quench of 2 cells with the learned potential PET-MAD, 64 runs (164 atoms): 2,831 to 5,038 s each on 4 vCPUs (AMD EPYC, Intel Xeon).", "r²SCAN relaxation, 128 runs (164 atoms): 103 to 878 s each on 16 vCPUs (AMD EPYC, Intel Xeon).", "HSE06 single point, 4 runs (164 atoms): 434 to 702 s each on 16 vCPUs (AMD EPYC, Intel Xeon)."]}